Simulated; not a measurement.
{"formula": "YOF", "space_group": "P2_1/c", "property": "Seebeck coefficient against doping and temperature", "of": {"carriers": "holes"}, "method": {"name": "Boltzmann equation at a constant relaxation time, on r²SCAN's bands with spin–orbit coupling", "program": "The DFT code and BoltzTraP2 26.3.1"}, "notes": ["BoltzTraP2 interpolated the bands from 376 k-points that symmetry leaves distinct, and misses further points near the edges by about 2 meV.", "Each mass is that of one parabolic band with as many holes and the same conductivity or Seebeck coefficient.", "While one sign of carrier conducts, the coefficient depends on how the relaxation time changes with energy, and not on its length. The second set of values has scattering in proportion to the density of states, which in doped crystals missed measurements by more, nearly always falling short, and sometimes had the wrong sign.", "Doping only moves the Fermi level in the static crystal's bands, which is crude at 10²¹ per cm³. Phonon drag and polarons are left out, and whether the crystal can be so doped or so heated isn't calculated.", "The remaining notes are on the crystal's structure and ground state.", "The gap in r²SCAN is typically 20 to 30% too narrow, by our tests."], "caution": "Some of these results are doubtful; see the notes after them.", "values": {"net_doping_per_cm3": [1e+18, 1e+19, 1e+20, 1e+21], "seebeck_coefficient_microvolt_per_K": {"300 K": [775, 577, 379, 186], "600 K": [835, 637, 438, 240], "900 K": [862, 663, 465, 266]}, "seebeck_coefficient_with_scattering_by_density_of_states_microvolt_per_K": {"300 K": [732, 534, 339, 161], "600 K": [817, 618, 420, 226], "900 K": [857, 659, 460, 264]}, "seebeck_coefficient_by_axis_microvolt_per_K": {"best conducting": {"300 K": [763, 565, 368, 178], "600 K": [829, 630, 432, 235], "900 K": [858, 659, 461, 262]}, "second": {"300 K": [794, 596, 397, 197], "600 K": [843, 645, 446, 246], "900 K": [866, 668, 469, 270]}, "third": {"300 K": [725, 527, 332, 164], "600 K": [841, 642, 445, 256], "900 K": [900, 702, 504, 310]}}, "conductivity_over_relaxation_time_1e18_per_ohm_m_s": {"300 K": [0.014, 0.14, 1.4, 14], "600 K": [0.013, 0.13, 1.3, 12], "900 K": [0.011, 0.11, 1.1, 11]}, "conductivity_over_relaxation_time_by_axis_1e18_per_ohm_m_s": {"best conducting": {"300 K": [0.025, 0.25, 2.5, 24], "600 K": [0.021, 0.21, 2.1, 21], "900 K": [0.019, 0.19, 1.9, 18]}, "second": {"300 K": [0.016, 0.16, 1.6, 17], "600 K": [0.016, 0.16, 1.6, 16], "900 K": [0.015, 0.15, 1.5, 15]}, "third": {"300 K": [0.00021, 0.0021, 0.02, 0.16], "600 K": [0.00016, 0.0016, 0.016, 0.15], "900 K": [0.00016, 0.0016, 0.016, 0.16]}}, "fermi_level_below_the_valence_band_top_eV": {"300 K": [-0.17, -0.11, -0.05, 0.02], "600 K": [-0.39, -0.27, -0.15, -0.02], "900 K": [-0.62, -0.45, -0.27, -0.08]}, "conductivity_mass_in_electron_masses": {"300 K": [2.0, 2.0, 2.0, 2.1], "600 K": [2.2, 2.2, 2.2, 2.3], "900 K": [2.5, 2.5, 2.5, 2.5]}, "seebeck_mass_in_electron_masses": {"300 K": [8.9, 8.9, 8.8, 8.5], "600 K": [7.0, 7.0, 7.0, 6.7], "900 K": [5.8, 5.8, 5.7, 5.5]}, "highest_power_factor_over_relaxation_time_1e10_W_per_m_K2_s": {"300 K": 47, "600 K": 72, "900 K": 78}, "doping_at_that_power_factor_per_cm3": {"300 K": 1e+21, "600 K": 1e+21, "900 K": 1e+21}, "seebeck_coefficient_at_that_power_factor_microvolt_per_K": {"300 K": 186, "600 K": 240, "900 K": 266}, "gap_of_these_bands_eV": 5.61}, "structure": {"cell": {"a": 5.607, "b": 5.502, "c": 5.596, "beta": 99.7}, "sites": [["Y", "4e", 0.1953, 0.0245, 0.2863], ["O", "4e", 0.036, 0.7478, 0.51], ["F", "4e", 0.4468, 0.1868, 0.6422]], "relaxed_in": "r²SCAN", "starting_structure": "a calculated one from the Alexandria database"}, "ground_state": {"method": "r²SCAN", "program": "dft", "energy_above_hull_meV_per_atom": 6, "magnetic_order": "none"}, "notes_on_the_results": {"notes": ["The bands have a gap of 5.61 eV, against a gap of 5.61 eV without spin–orbit coupling.", "Within 0.3 eV of their top, the valence bands have maxima at the zone-boundary point k = (0, 0, 0.5) (one valley, shared by 2 bands), at the zone-boundary point k = (0, 0.5, 0) (one valley, shared by 2 bands, 0.03 eV lower) and at Γ (one valley, 0.21 eV lower). Here k is in the reciprocal axes of the conventional cell. Valleys with a barrier of under 15 meV between them count as one.", "The values without an axis are for grains of all orientations side by side. In so low a symmetry the axes are the conductivity's principal ones, which are found anew at each doping and temperature. It can conduct under 5% as well along the third as it does at best, so the coefficient there is of little use.", "The highest power factor is sought among the dopings of 10¹⁷ to 10²¹ per cm³ that give the coefficient the carriers' own sign, and leave the Fermi level within 0.5 eV of the gap. At 300, 600 and 900 K it is still rising at one of those limits.", "The remaining notes are on the crystal's structure and ground state.", "The crystal lies 6 meV per atom above another structure of this formula, a measured one (COD 2106385) in space group R-3m."], "on_the_method": {"known_error": "In our only tests with gaps over 1 eV in r²SCAN, on three oxides and TiCoSb, whose gaps reach 2.2 eV, it fell short of all 14 measured coefficients, typically by a third."}}, "run_times": {"this_property": ["r²SCAN+SOC single point with band energies, 3 runs (12 atoms, 60 k-points): from 12 s (bands at 73 k-points) to 43 s (bands at 301 k-points) on 16 vCPUs (AMD EPYC), summing to 67 s.", "BoltzTraP2, band interpolation and Boltzmann transport (12 atoms, 10 bands, 376 irreducible k-points): 6 s on 4 vCPUs (AMD EPYC).", "BoltzTraP2, band interpolation and search for valleys (12 atoms, 10 bands, 376 irreducible k-points): 3 s on 4 vCPUs (AMD EPYC).", "Together these used 18 vCPU-minutes."]}}